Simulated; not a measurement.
{"formula": "InTa0.35Nb0.65O4", "space_group": "P2/c", "property": "random alloy", "of": {"alloy": "InTa1-xNbxO4", "x": 0.65}, "method": {"name": "r²SCAN on a special quasirandom cell of 120 atoms, at 0 K and without the entropy of mixing; the gap is HSE06's without spin–orbit coupling, self-consistent on one k-point, plus what a dense mesh adds in the end members, and with degenerate band edges averaged", "program": "The DFT code, and icet 4.0 for the arrangement", "known_error": "In our tests on 35 oxides of early transition metals to which it gave over 4 eV, HSE06's gap was always wider than the measured one, mostly an edge of absorption, by 1.0 eV on average; in 15 alloys, mostly of tetrahedral semiconductors, its bowing was 0.2 eV off on average."}, "notes": ["A point with no name holds a band edge of an end member, and in the alloy may lie on a valley's slope.", "In our tests two codes' mixing energies differed by up to 1.3 meV per atom, which here would be 0.03 eV in the interaction parameter.", "The distances are means over each shared site's 6 nearest atoms.", "Coordinates of k are in the reciprocal axes of the conventional cell."], "values": {"band_gap_eV": 4.91, "band_gap_with_spin_orbit_eV": 4.91, "gap_type": "indirect", "valence_top_at": "near k = (0.33, 0, −0.26)", "conduction_bottom_at": "near k = (0.13, 0, 0.45)", "least_direct_gap_eV": 5.07, "gaps_to_the_conduction_edge_at_other_points_eV": {"near k = (0.23, 0, −0.4)": 5.0, "zone-boundary point k = (0, 0.5, 0)": 5.0, "near k = (0.04, 0.5, −0.13)": 5.02, "near k = (0.27, 0.5, −0.36)": 5.18}, "bowing_at_this_x_eV": 0.36, "end_members_gaps_in_this_structure_eV": {"InTaO4": 5.32, "InNbO4": 4.81}, "mixing_energy_meV_per_atom": -0.1, "interaction_parameter_eV_per_shared_site": -0.002, "formation_energy_eV_per_atom": -2.553, "density_g_per_cm3": 6.92, "volume_Å3_per_atom": 12.09, "volume_above_vegards_law_percent": 0.0, "mean_nearest_neighbour_distances_Å": {"Ta–O": 2.0, "Nb–O": 2.01}}, "structure": {"cell": {"a": 4.853, "b": 5.797, "c": 5.159, "beta": 91.13}, "sites": [["In", "2e", 0, 0.1797, 0.25], [{"Ta": 0.35, "Nb": 0.65}, "2f", 0.5, 0.6764, 0.25], ["O", "4g", 0.2403, 0.1193, 0.5989], ["O", "4g", 0.2853, 0.3972, 0.0622]], "relaxed_in": "r²SCAN", "starting_structure": "one between the relaxed InTaO4 and InNbO4, both begun in the structure of InTaO4, which is a measured one from the Crystallography Open Database"}, "ground_state": {"method": "r²SCAN", "program": "dft", "energy_above_hull_meV_per_atom": 0}, "notes_on_the_results": {"notes": ["The structure is the supercell's average, in InTaO4's symmetry, and the atoms lie up to 0.02 Å from its sites. A learned potential took the relaxation's first steps, and DFT finished it.", "The formation energy is relative to tetragonal In, bcc Nb, bcc Ta and O₂ molecules."]}, "run_times": {"this_property": ["r²SCAN single point, 3 runs (12 atoms): from 5 s (48 k-points) to 14 s (72 k-points, spin-polarised) on 4 vCPUs (Intel Xeon), summing to 30 s.", "r²SCAN relaxation (12 atoms, 72 k-points, 6 steps): 8 s on 4 vCPUs (Intel Xeon).", "r²SCAN single point with band energies (12 atoms, 72 k-points, bands at 149 k-points): 15 s on 16 vCPUs (Intel Xeon).", "r²SCAN single point with band energies, 2 runs (12 atoms, 72 k-points): 6 s (bands at 20 k-points) and 7 s (bands at 21 k-points) on 4 vCPUs (Intel Xeon).", "r²SCAN+SOC single point with band energies (12 atoms, 48 k-points, bands at 16 k-points): 6 s on 16 vCPUs (AMD EPYC).", "The learned potential PET-MAD, first guess at the structure, which DFT may not use (12 atoms): 9 s on 4 vCPUs (AMD EPYC).", "r²SCAN single point, 4 runs (12 atoms): from 8 s (80 k-points) to 19 s (72 k-points, spin-polarised) on 4 vCPUs, summing to 55 s.", "r²SCAN relaxation (12 atoms, 72 k-points, 6 steps): 27 s on 4 vCPUs (Intel Xeon).", "r²SCAN relaxation (120 atoms, 2×2×2 k-mesh, 4 steps): 2.0 min on 16 vCPUs (Intel Xeon).", "r²SCAN single point with band energies, 2 runs: 8 s (12 atoms, 72 k-points, bands at 149 k-points) and 62 s (120 atoms, 1 k-point, bands at 7 k-points) on 16 vCPUs (Intel Xeon).", "r²SCAN single point with band energies, 4 runs (12 atoms): from 9 s (72 k-points, bands at 20 k-points) to 13 s (72 k-points, bands at 60 k-points) on 4 vCPUs (Intel Xeon), summing to 40 s.", "The learned potential PET-MAD, relaxations of the shaken end members, with the choice of their supercell (120 atoms): 50 s on 4 vCPUs (AMD EPYC).", "HSE06 single point with band energies, 4 runs (12 atoms, bands at 7 k-points): from 12 s (36 k-points) to 24 s (10 k-points) on 16 vCPUs (Intel Xeon), summing to 73 s.", "icet and the learned potential PET-MAD, search for a special quasirandom structure, and its relaxation to start DFT from (120 atoms): 34 s on 4 vCPUs (AMD EPYC).", "r²SCAN+SOC single point with band energies, 2 runs (12 atoms, 10 k-points, bands at 7 k-points): 15 s each on 4 vCPUs (Intel Xeon).", "HSE06 single point with unfolded bands (120 atoms, 1 k-point, bands at 7 k-points): 61 min on 16 vCPUs (Intel Xeon).", "Together these used 18 vCPU-hours.", "Of these, the runs added for a random alloy's supercell (methods run: r²SCAN, a learned potential, HSE06, r²SCAN+SOC) used 18 vCPU-hours.", "A calculation may also rest on runs that weren't added for it.", "Its runs, timed or not, include those on its pure end members."]}}